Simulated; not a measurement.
{"formula": "Sr3CaF8", "space_group": "I4/mmm", "property": "electric field gradients and quadrupole couplings", "method": {"name": "r²SCAN", "program": "dft", "known_error": "In our tests on 74 crystals, 83 quadrupole couplings of various elements lay typically 10% from the measured ones, and within 25% four times in five, though small ones can be far off."}, "notes": ["The gradients are for atoms at rest. Vzz is the tensor's principal value of largest size. A coupling is the size of eQVzz/h, for the isotope's tabulated quadrupole moment Q (Stone, IAEA, INDC(NDS)-0833, 2021). A site's number counts its element's sites in the structure's order.", "The remaining notes are on the crystal's structure and ground state.", "The gap of a halide in r²SCAN is typically 25 to 35% too narrow, by our tests."], "values": {"sites": {"Sr1": {"Vzz_1e21_V_per_m2": 2.21, "asymmetry": 0.0, "isotope": "87Sr", "quadrupole_coupling_size_MHz": 16.3, "highest_NQR_line_MHz": 2.72}, "Sr2": {"Vzz_1e21_V_per_m2": -1.04, "asymmetry": 0.0, "isotope": "87Sr", "quadrupole_coupling_size_MHz": 7.65, "highest_NQR_line_MHz": 1.27}, "Ca": {"Vzz_1e21_V_per_m2": 0.0}, "F": {"Vzz_1e21_V_per_m2": 0.86, "asymmetry": 0.2}}}, "structure": {"cell": {"a": 5.707, "c": 11.401}, "sites": [["Sr", "2a", 0, 0, 0], ["Sr", "4d", 0, 0.5, 0.25], ["Ca", "2b", 0, 0, 0.5], ["F", "16m", 0.243, 0.243, 0.3781]], "relaxed_in": "r²SCAN", "starting_structure": "a calculated one from the Alexandria database"}, "ground_state": {"method": "r²SCAN", "program": "dft", "energy_above_hull_meV_per_atom": 10, "magnetic_order": "none"}, "notes_on_the_results": {"notes": ["At Ca, Vzz is under 0.005 in size, and is counted as zero."]}, "run_times": {"this_property": ["r²SCAN single point with electric field gradients (12 atoms, 200 k-points): 6 s on 4 vCPUs (AMD EPYC)."]}}